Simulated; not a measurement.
{"series": "β-Hydride elimination from NEt2 in MH3(NEt2), in the gas", "what_changes": "the central atom, M", "about": "These values are gathered from the members' own records, and the series may have further members that aren't given here. A pair of members is compared in the methods that have both. The methods disagree on it if two put it in opposite orders, each by more than any stated margin, and it's otherwise too close to tell if one is within that margin. Signs are counted likewise. A percentage is null where the mean size is within the margin. Agreement between methods doesn't show that they're right.", "quantities": [{"quantity": "the reaction's enthalpy at 298 K, in kJ/mol", "methods_and_checks": ["Single points, in Gaussian bases, on PBE0-D3(BJ) structures, with shared vibrational and spin–orbit terms. CCSD(T) is in a triple-zeta basis, with MP2's correction to quadruple zeta. A member may never have been made. The check that follows covers only the members that are marked as within it. On 16 measured enthalpies of reductive elimination (of H2, CH4, SiH4 or a halogen, mostly from groups 13 and 14), ωB97M-V is off by a mean of 11 kJ/mol (3.7%), and passes the marks that were set beforehand."], "members": [{"member": "SiH3(NEt2)", "ωB97M-V": 113.1, "PBE0-D3(BJ)": 119.0, "r²SCAN-D4": 109.5, "ωB97M(2)": 111.8, "CCSD(T)": 110.2}, {"member": "GeH3(NEt2)", "ωB97M-V": 63.8, "PBE0-D3(BJ)": 70.0, "r²SCAN-D4": 60.6, "ωB97M(2)": 65.1, "CCSD(T)": 64.3}, {"member": "SnH3(NEt2)", "ωB97M-V": 57.2, "PBE0-D3(BJ)": 63.1, "r²SCAN-D4": 56.0, "ωB97M(2)": 59.2, "CCSD(T)": 59.3}], "agreement": {"margin": 4.0, "all methods": {"on_each_member's_sign": {"agree": 3, "disagree": 0}, "on_each_pair's_order": {"agree": 3, "disagree": 0}}, "PBE0-D3(BJ) against ωB97M-V": {"on_each_member's_sign": {"agree": 3, "disagree": 0}, "on_each_pair's_order": {"agree": 3, "disagree": 0}, "mean_difference": 6.0, "mean_absolute_difference_as_percent_of_the_mean_size": 7.7, "mean_absolute_difference_in_changes_between_members_as_percent_of_their_mean_size": 0.5}, "r²SCAN-D4 against ωB97M-V": {"on_each_member's_sign": {"agree": 3, "disagree": 0}, "on_each_pair's_order": {"agree": 3, "disagree": 0}, "mean_difference": -2.67, "mean_absolute_difference_as_percent_of_the_mean_size": 3.4, "mean_absolute_difference_in_changes_between_members_as_percent_of_their_mean_size": 4.3}, "ωB97M(2) against ωB97M-V": {"on_each_member's_sign": {"agree": 3, "disagree": 0}, "on_each_pair's_order": {"agree": 3, "disagree": 0}, "mean_difference": 0.667, "mean_absolute_difference_as_percent_of_the_mean_size": 2.0, "mean_absolute_difference_in_changes_between_members_as_percent_of_their_mean_size": 5.9}, "CCSD(T) against ωB97M-V": {"on_each_member's_sign": {"agree": 3, "disagree": 0}, "on_each_pair's_order": {"agree": 3, "disagree": 0}, "mean_difference": -0.1, "mean_absolute_difference_as_percent_of_the_mean_size": 2.3, "mean_absolute_difference_in_changes_between_members_as_percent_of_their_mean_size": 8.9}}}, {"quantity": "the saddle point's enthalpy over the separate reactants at 298 K, in kJ/mol", "methods_and_checks": ["Single points, in Gaussian bases, on PBE0-D3(BJ) structures, with shared vibrational and spin–orbit terms. CCSD(T) is in a triple-zeta basis, with MP2's correction to quadruple zeta. A member may never have been made. The check that follows covers only the members that are marked as within it. A check on 9 measured activation energies (of β-hydride elimination from alkyls of B, Al and Ga, and of the decay of SiH4, Si2H6 and GeH4) missed its marks, as only 5 gave a saddle in PBE0. With ωB97M-V added for such saddles, 9 of the same cases give one, and ωB97M-V is off by a mean of 10 kJ/mol (6.3%), and most on Si2H6, whose saddle lies under its products. Its changes between like molecules are 83% off, and too few are clear for a verdict."], "members": [{"member": "SiH3(NEt2)", "ωB97M-V": 297.4, "PBE0-D3(BJ)": 284.5, "r²SCAN-D4": 274.2, "ωB97M(2)": 303.5, "CCSD(T)": 303.1}, {"member": "GeH3(NEt2)", "ωB97M-V": 310.4, "PBE0-D3(BJ)": 299.9, "r²SCAN-D4": 290.0, "ωB97M(2)": 316.7, "CCSD(T)": 316.8}, {"member": "SnH3(NEt2)", "ωB97M-V": 247.5, "PBE0-D3(BJ)": 238.1, "r²SCAN-D4": 226.5, "ωB97M(2)": 251.8, "CCSD(T)": 250.8}], "agreement": {"margin": 4.0, "all methods": {"on_each_member's_sign": {"agree": 3, "disagree": 0}, "on_each_pair's_order": {"agree": 3, "disagree": 0}}, "PBE0-D3(BJ) against ωB97M-V": {"on_each_member's_sign": {"agree": 3, "disagree": 0}, "on_each_pair's_order": {"agree": 3, "disagree": 0}, "mean_difference": -10.9, "mean_absolute_difference_as_percent_of_the_mean_size": 3.8, "mean_absolute_difference_in_changes_between_members_as_percent_of_their_mean_size": 5.6}, "r²SCAN-D4 against ωB97M-V": {"on_each_member's_sign": {"agree": 3, "disagree": 0}, "on_each_pair's_order": {"agree": 3, "disagree": 0}, "mean_difference": -21.5, "mean_absolute_difference_as_percent_of_the_mean_size": 7.6, "mean_absolute_difference_in_changes_between_members_as_percent_of_their_mean_size": 4.5}, "ωB97M(2) against ωB97M-V": {"on_each_member's_sign": {"agree": 3, "disagree": 0}, "on_each_pair's_order": {"agree": 3, "disagree": 0}, "mean_difference": 5.57, "mean_absolute_difference_as_percent_of_the_mean_size": 2.0, "mean_absolute_difference_in_changes_between_members_as_percent_of_their_mean_size": 3.2}, "CCSD(T) against ωB97M-V": {"on_each_member's_sign": {"agree": 3, "disagree": 0}, "on_each_pair's_order": {"agree": 3, "disagree": 0}, "mean_difference": 5.13, "mean_absolute_difference_as_percent_of_the_mean_size": 1.8, "mean_absolute_difference_in_changes_between_members_as_percent_of_their_mean_size": 4.9}}}]}